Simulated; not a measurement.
{"formula": "CoNi4Pd3", "space_group": "I4/mmm", "property": "electric field gradients and quadrupole couplings", "method": {"name": "r²SCAN", "program": "our DFT code", "known_error": "In our tests on 74 crystals, none a known magnet or with a U, 83 quadrupole couplings lay typically 10% from the measured ones, but small ones can be far off, and in four salts with nearly degenerate d orbitals Fe's Mössbauer splittings were mostly 1.6 to 3 times too large."}, "notes": ["The gradients are for atoms at rest. Vzz is the tensor's principal value of largest size. A coupling is the size of eQVzz/h, for the isotope's tabulated quadrupole moment Q (Stone, IAEA, INDC(NDS)-0833, 2021). A site's number counts its element's sites in the structure's order.", "The gradients are those of the magnetic state, whose order, uneven filling of the orbitals or slight distortion can give a site a gradient or an asymmetry that the structure's symmetry forbids. Where it makes a site's atoms differ, the largest is given. An NQR line leaves out the hyperfine field of that order, which would split it.", "The remaining notes are on the crystal's structure and ground state.", "r²SCAN puts the magnetic metals Cr, Fe and Co too low in energy beside many of their compounds, so one that has been made can seem unstable, most of all where that element is among its competing phases.", "r²SCAN can give a metal moments that are too large, or that the real one lacks, and can choose the wrong order."], "caution": "Some of these results are doubtful; see the notes after them.", "values": {"sites": {"Co": {"Vzz_1e21_V_per_m2": 5.28, "asymmetry": 0.0, "Vzz_axis": "along c", "isotope": "59Co", "quadrupole_coupling_size_MHz": 53.6, "highest_NQR_line_MHz": 11.5}, "Ni": {"Vzz_1e21_V_per_m2": null}, "Pd1": {"Vzz_1e21_V_per_m2": 0.52, "asymmetry": 0.0, "isotope": "105Pd", "quadrupole_coupling_size_MHz": 8.22, "highest_NQR_line_MHz": 2.47}, "Pd2": {"Vzz_1e21_V_per_m2": 1.91, "asymmetry": 0.0, "isotope": "105Pd", "quadrupole_coupling_size_MHz": 30.4, "highest_NQR_line_MHz": 9.13}}}, "structure": {"cell": {"a": 3.745, "c": 14.138}, "sites": [["Co", "2a", 0, 0, 0], ["Ni", "8g", 0, 0.5, 0.1202], ["Pd", "2b", 0, 0, 0.5], ["Pd", "4e", 0, 0, 0.2508]], "relaxed_in": "r²SCAN", "starting_structure": "a calculated one from the Alexandria database"}, "ground_state": {"method": "r²SCAN", "program": "our DFT code", "energy_above_hull_meV_per_atom": 52, "magnetic_order": "ferromagnetic"}, "notes_on_the_results": {"notes": ["In 10²¹ V/m², Vzz comes out as −0.11 (asymmetry 0.15) at Ni. That isn't given as a value, since it changes much with the k-points.", "By Löwdin's projections, Co's d orbitals hold 7.62 electrons, and dxy + dx²−y² − (dxz + dyz)/2 − dz² is +0.15, with z along the axis of Vzz. These counts move charge from anions to cations, so they compare only between sites with like neighbours, and to about 0.03 electron. A positive imbalance makes Vzz more positive, but uneven p orbitals, which aren't counted, often outweigh it.", "The gradient at Pd1 and Pd2 is what is left of large parts that cancel. In our repeats of gradients over 0.3 × 10²¹ V/m² that passed our other checks, our DFT code's and VASP's sizes differed by over a quarter at 3 of 36 sites of Pd and 12 of 55 of Pt.", "At Pd1 and Pd2, a coarser mesh of k-points may change the gradient by up to a quarter, or by 0.04 × 10²¹ V/m² where it is small."]}, "run_times": {"this_property": ["Our DFT code, r²SCAN single point with electric field gradients, 2 runs (8 atoms, spin-polarised): 48 s (1,944 k-points) and 1.7 min (4,096 k-points) on 16 vCPUs (AMD EPYC).", "Our DFT code, r²SCAN single point (8 atoms, 1,024 k-points, spin-polarised): 2.0 min on 4 vCPUs (AMD EPYC).", "Together these used 48 vCPU-minutes."]}}